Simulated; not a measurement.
{"material": "amorphous SiO₂/largely crystalline HfO₂ with an oxide layer of 75% Ba and 25% Tb", "family": "dipole layers between amorphous silica and largely crystalline hafnia", "design": {"dopant": "Tb", "codopant": "Ba", "share": 75}, "added_cations_1e14_per_cm2": {"Ba": 5.44, "Tb": 1.81}, "method": "Learned potentials made this structure. NEP89 quenched the two films, and PET-MAD relaxed them, and then, with every mass set to 25 u, melted the middle of the stack at 5000 K, held it at 3200 K for 4.5 ps, cooled it to 1400 K in 9 ps and then to 100 K, and relaxed it. r²SCAN in our DFT code at 500 eV (PAW, Γ point, dipole correction) then relaxed it for up to 12 steps, towards 0.12 eV/Å. Atoms tagged 0 stayed where the potentials put them, and those tagged 2 moved as one body. The undoped stacks' and crystalline oxides' values were calculated beforehand in our DFT code, with the same PAW files. A threshold shift is the vacuum step of a blank, which is the same stack with a layer of HfO₂, less this stack's. The learned potential is poor for open 4f shells, so it melted Y in place of Tb, and only the DFT relaxation tells the two apart. There Tb is trivalent, with its 4f electrons held in the core, so their levels are left out of the gap.", "check_against_measurements": "This method missed its check: for six elements, differences between mean shifts were 0.32 V off, where 0.25 was allowed and predicting no change gives 0.44. That supports a large change's direction, and not its size. The other quantities are unchecked. No measured shift was compared for Ba. No measured shift was compared for Tb.", "limits": "There is no silicon channel, gate metal or fixed charge, and the layer was put at the interface by hand. The potentials have no explicit long-range electrostatics. PET-MAD's energies favour large dipoles more than r²SCAN's do, so it probably exaggerates differences between layers. The slab's free faces can set its gap. The melt's height is fixed by an assumed volume for each oxide, which the added thickness mostly repeats.", "note": "This is one small glass. Its step scatters from glass to glass by 0.6 to 1.2 V, depending on the layer, so only the mean of many is a prediction. A state's shares are as our DFT code divides it among the atoms, and another division would give other shares.", "caution": "Some of these results are doubtful; see the notes after them.", "zero_of_the_shifts": "The blank only adds HfO₂ to HfO₂, which should shift nothing, yet its vacuum step lies 0.26 ± 0.05 V from that of the stack with no layer, for an unknown cause. So the zero of these shifts is unsure by about that much, and those from the blank were mostly more negative than the measured ones.", "threshold_shift_of_all_cells_V": {"mean": -1.059, "standard_error": 0.084, "cells": 127, "mean_from_the_stack_with_no_layer": -0.798}, "r2SCAN": {"vacuum_step_hafnia_less_silica_eV": -1.848, "slab_gap_eV": 3.618, "highest_filled_state_shares": {"Si": 0.04, "O": 0.94, "Hf": 0.0, "Ba": 0.02, "Tb": 0.0}, "lowest_empty_state_shares": {"Si": 0.0, "O": 0.4, "Hf": 0.6, "Ba": 0.0, "Tb": 0.0}, "threshold_shift_V": -0.294, "largest_force_left_eV_per_angstrom": 0.506, "dopants": {"Ba": {"effective_coordination_number": 5.75, "oxygen_bond_angstrom": 2.701, "share_of_its_oxygens_on_Si": 0.55, "share_of_its_oxygens_on_Hf": 0.45}, "Tb": {"effective_coordination_number": 5.11, "oxygen_bond_angstrom": 2.267, "share_of_its_oxygens_on_Si": 0.3, "share_of_its_oxygens_on_Hf": 0.7}}, "Si_O_Si_bridges": 44, "oxygens_on_one_Si": 8, "O_O_bonds": 0}, "structure_from_the_learned_potentials": {"cell_angstrom": [10.5, 10.5, 30.0], "elements": "Si Si O O O Si O Si Si O O Si O O Si O O O O O O Si O O Si Si Si Si O O O Si O O O O Si O Si O O O O O Si O O O Si O O Si O Si O O Si O O O Si O Si O O O O O Si O Si O Hf O Hf O O O O O O O O O Hf Hf Hf Hf O O O O O O O Hf Hf Hf O O O O O Hf Hf O O O O Hf O Hf O O O Hf O Hf Hf O Hf O O Hf O O O O Hf Hf Hf O Hf O O O O O Hf O Hf O O O Ba Ba O O Ba O Tb O Ba Ba O Tb Ba O O O O", "tags": "11010011101110000100101101000010011000100000001101111100010111110011101111111111112121212122211211222122222122221212212212121221212111212111122211111111111111111", "positions_angstrom": [[1.022, 6.116, 11.286], [5.8, 7.547, 9.784], [6.332, 1.3, 5.409], [3.309, 3.27, 13.897], [5.314, 8.679, 8.616], [4.929, 1.329, 6.263], [4.422, 2.219, 11.891], [7.764, 2.695, 10.19], [0.947, 9.022, 11.179], [9.841, 3.925, 7.136], [6.185, 2.345, 10.044], [1.549, 10.134, 13.831], [2.092, 2.916, 11.454], [1.359, 10.039, 5.656], [8.41, 9.022, 7.603], [3.289, 8.158, 5.836], [5.456, 6.79, 6.632], [3.863, 6.638, 13.912], [3.045, 9.826, 7.848], [9.927, 9.384, 7.174], [4.584, 6.481, 10.228], [8.284, 3.799, 7.598], [2.601, 0.761, 13.164], [0.291, 7.498, 10.896], [10.483, 0.13, 6.301], [2.326, 7.062, 14.041], [7.74, 1.018, 6.183], [6.879, 6.454, 7.327], [4.402, 2.863, 6.343], [0.426, 1.409, 7.171], [1.036, 0.183, 15.234], [3.821, 6.833, 6.615], [3.861, 0.31, 5.572], [8.46, 1.374, 13.5], [10.202, 2.268, 11.693], [8.003, 7.577, 6.998], [0.567, 2.962, 7.562], [3.082, 6.84, 8.093], [5.37, 1.316, 10.974], [7.867, 2.301, 7.17], [8.279, 9.181, 9.195], [9.19, 0.723, 5.43], [6.716, 6.516, 8.946], [3.444, 5.372, 5.988], [4.472, 10.071, 8.622], [1.948, 3.514, 6.988], [9.668, 3.637, 13.969], [4.535, 0.194, 10.153], [2.856, 9.693, 6.218], [2.429, 3.72, 16.958], [8.533, 1.287, 9.87], [3.455, 5.83, 9.282], [6.317, 8.081, 11.154], [9.088, 2.73, 12.791], [8.104, 3.951, 9.189], [0.556, 2.949, 9.18], [3.469, 4.04, 6.938], [0.526, 9.622, 12.69], [7.447, 10.14, 6.965], [8.526, 9.898, 11.723], [2.983, 2.304, 12.682], [7.229, 9.626, 14.115], [0.654, 3.236, 10.791], [0.124, 4.754, 11.174], [3.98, 4.497, 8.443], [5.157, 0.792, 7.796], [2.224, 5.634, 10.292], [6.301, 0.589, 12.101], [7.653, 0.053, 12.896], [7.414, 4.981, 6.902], [8.996, 10.237, 10.224], [0.098, 10.012, 10.165], [7.543, 6.711, 20.351], [9.215, 5.492, 20.565], [7.557, 1.538, 20.507], [4.245, 7.638, 18.674], [5.859, 9.764, 17.09], [5.758, 7.999, 20.902], [4.227, 2.513, 18.841], [5.889, 5.5, 20.628], [7.574, 2.794, 18.957], [2.286, 2.239, 20.71], [2.313, 9.58, 24.582], [6.079, 0.258, 20.144], [2.311, 2.895, 23.057], [4.199, 1.263, 20.375], [5.81, 8.144, 23.063], [0.451, 6.68, 20.394], [4.061, 6.741, 22.577], [5.783, 2.69, 20.953], [9.312, 9.576, 24.587], [7.56, 9.263, 22.77], [2.31, 1.519, 24.529], [9.321, 7.986, 20.911], [0.337, 2.522, 18.764], [4.063, 0.23, 24.154], [7.298, 5.23, 16.419], [9.324, 4.086, 19.08], [2.311, 6.77, 24.532], [0.561, 9.263, 22.767], [0.564, 6.742, 22.576], [0.24, 7.67, 18.683], [0.561, 4.013, 22.764], [5.811, 2.896, 23.057], [7.562, 0.229, 24.155], [2.309, 4.328, 24.584], [7.56, 6.743, 22.576], [0.854, 4.984, 19.342], [4.06, 1.492, 22.573], [7.562, 5.479, 24.156], [0.564, 1.491, 22.571], [9.311, 2.895, 23.057], [9.342, 2.739, 20.91], [5.812, 4.324, 24.586], [9.057, 9.76, 17.178], [4.061, 5.479, 24.158], [7.562, 1.491, 22.572], [9.43, 9.168, 19.014], [0.562, 5.479, 24.155], [9.312, 6.766, 24.53], [0.38, 1.324, 20.374], [4.062, 4.013, 22.769], [2.294, 7.494, 20.892], [9.311, 8.145, 23.061], [6.213, 6.859, 16.308], [4.064, 9.266, 22.766], [9.311, 1.515, 24.526], [7.556, 5.35, 18.7], [2.312, 8.146, 23.06], [5.553, 9.184, 18.9], [0.562, 0.23, 24.153], [7.514, 8.22, 18.926], [2.278, 3.59, 18.839], [5.602, 4.273, 17.318], [5.811, 9.573, 24.591], [9.32, 4.22, 17.015], [9.312, 4.326, 24.584], [3.745, 10.219, 19.287], [5.792, 4.029, 19.247], [9.027, 0.232, 20.3], [4.141, 6.697, 20.439], [5.812, 1.514, 24.524], [7.562, 4.013, 22.767], [5.808, 6.765, 24.532], [4.57, 8.976, 12.585], [4.582, 2.369, 15.981], [1.425, 6.328, 12.87], [1.596, 6.615, 15.421], [9.637, 1.58, 16.139], [2.407, 8.735, 14.166], [7.485, 8.576, 16.059], [3.692, 4.982, 19.442], [3.872, 6.015, 16.642], [5.458, 4.845, 12.811], [2.512, 8.902, 11.096], [10.364, 5.251, 15.339], [2.078, 9.175, 17.443], [0.738, 10.273, 19.243], [7.901, 3.262, 11.744], [6.636, 4.167, 14.909], [8.738, 6.54, 15.604]]}, "structure_after_r2SCAN": {"cell_angstrom": [10.5, 10.5, 30.0], "elements": "Si Si O O O Si O Si Si O O Si O O Si O O O O O O Si O O Si Si Si Si O O O Si O O O O Si O Si O O O O O Si O O O Si O O Si O Si O O Si O O O Si O Si O O O O O Si O Si O Hf O Hf O O O O O O O O O Hf Hf Hf Hf O O O O O O O Hf Hf Hf O O O O O Hf Hf O O O O Hf O Hf O O O Hf O Hf Hf O Hf O O Hf O O O O Hf Hf Hf O Hf O O O O O Hf O Hf O O O Ba Ba O O Ba O Tb O Ba Ba O Tb Ba O O O O", "tags": "11010011101110000100101101000010011000100000001101111100010111110011101111111111112121212122211211222122222122221212212212121221212111212111122211111111111111111", "positions_angstrom": [[0.836, 6.184, 11.042], [5.788, 7.536, 9.779], [6.332, 1.3, 5.409], [3.295, 3.17, 13.989], [5.314, 8.679, 8.616], [4.929, 1.329, 6.263], [4.227, 2.273, 11.811], [7.63, 2.726, 10.156], [0.87, 9.062, 10.922], [9.841, 3.925, 7.136], [6.037, 2.429, 10.009], [1.357, 10.12, 13.642], [1.891, 3.077, 11.614], [1.359, 10.039, 5.656], [8.41, 9.022, 7.603], [3.289, 8.158, 5.836], [5.456, 6.79, 6.632], [3.496, 6.552, 13.598], [3.045, 9.826, 7.848], [9.927, 9.384, 7.174], [4.558, 6.47, 10.221], [8.284, 3.799, 7.598], [2.449, 0.77, 13.092], [0.207, 7.574, 10.509], [10.483, 0.13, 6.301], [2.003, 7.082, 13.804], [7.74, 1.018, 6.183], [6.879, 6.454, 7.327], [4.402, 2.863, 6.343], [0.426, 1.409, 7.171], [0.696, 0.086, 15.007], [3.821, 6.833, 6.615], [3.861, 0.31, 5.572], [8.316, 1.332, 13.361], [10.025, 2.31, 11.584], [8.003, 7.577, 6.998], [0.567, 2.962, 7.562], [3.082, 6.84, 8.093], [5.221, 1.387, 10.929], [7.867, 2.301, 7.17], [8.279, 9.181, 9.195], [9.19, 0.723, 5.43], [6.716, 6.516, 8.946], [3.444, 5.372, 5.988], [4.472, 10.071, 8.622], [1.948, 3.514, 6.988], [9.544, 3.585, 13.879], [4.448, 0.214, 10.129], [2.856, 9.693, 6.218], [1.25, 3.79, 16.564], [8.349, 1.3, 9.838], [3.424, 5.822, 9.274], [6.271, 8.065, 11.166], [8.919, 2.724, 12.71], [8.104, 3.951, 9.189], [0.556, 2.949, 9.18], [3.469, 4.04, 6.938], [0.423, 9.578, 12.451], [7.447, 10.14, 6.965], [8.403, 9.886, 11.653], [2.843, 2.341, 12.707], [6.982, 9.64, 14.004], [0.523, 3.3, 10.766], [-0.06, 4.824, 10.967], [3.98, 4.497, 8.443], [5.157, 0.792, 7.796], [2.152, 5.637, 10.231], [6.132, 0.641, 12.054], [7.48, 0.032, 12.781], [7.414, 4.981, 6.902], [8.915, 10.296, 10.183], [0.02, 10.165, 10.042], [6.847, 6.277, 19.878], [8.501, 5.056, 20.174], [6.858, 1.05, 20.024], [3.657, 7.152, 18.128], [5.316, 9.395, 16.622], [5.071, 7.558, 20.395], [3.478, 2.065, 18.273], [5.179, 5.06, 20.164], [6.892, 2.318, 18.488], [1.61, 1.782, 20.256], [1.605, 9.096, 24.097], [5.382, -0.196, 19.652], [1.603, 2.412, 22.572], [3.485, 0.825, 19.846], [5.102, 7.661, 22.577], [-0.225, 6.203, 19.959], [3.353, 6.257, 22.091], [5.063, 2.232, 20.444], [8.604, 9.092, 24.102], [6.853, 8.779, 22.285], [1.602, 1.036, 24.044], [8.623, 7.531, 20.439], [-0.293, 2.016, 18.322], [3.355, -0.254, 23.669], [6.901, 4.794, 16.082], [8.637, 3.611, 18.771], [1.603, 6.286, 24.047], [-0.147, 8.779, 22.282], [-0.144, 6.258, 22.09], [-0.418, 7.114, 18.216], [-0.147, 3.529, 22.279], [5.103, 2.412, 22.572], [6.854, -0.255, 23.67], [1.601, 3.844, 24.098], [6.852, 6.259, 22.091], [0.197, 4.409, 19.179], [3.352, 1.008, 22.088], [6.854, 4.996, 23.67], [-0.144, 1.007, 22.086], [8.604, 2.412, 22.571], [8.643, 2.25, 20.459], [5.105, 3.84, 24.101], [8.617, 9.346, 16.758], [3.353, 4.996, 23.673], [6.855, 1.008, 22.087], [8.839, 8.678, 18.568], [-0.146, 4.995, 23.67], [8.604, 6.282, 24.045], [-0.281, 0.827, 19.932], [3.354, 3.53, 22.284], [1.617, 7.038, 20.409], [8.604, 7.662, 22.576], [5.742, 6.311, 15.503], [3.356, 8.782, 22.28], [8.603, 1.032, 24.04], [6.872, 4.896, 18.312], [1.604, 7.662, 22.575], [4.904, 8.739, 18.4], [-0.146, -0.254, 23.668], [6.876, 7.764, 18.384], [1.56, 3.182, 18.33], [5.122, 3.765, 16.832], [5.103, 9.09, 24.106], [8.753, 3.834, 16.782], [8.604, 3.842, 24.099], [3.097, 9.75, 18.787], [5.08, 3.584, 18.782], [8.334, -0.21, 19.745], [3.454, 6.258, 19.91], [5.104, 1.03, 24.039], [6.854, 3.53, 22.282], [5.101, 6.281, 24.047], [4.374, 8.916, 12.444], [5.072, 1.67, 15.423], [1.07, 6.491, 12.619], [1.252, 6.621, 15.169], [9.213, 1.293, 15.887], [2.212, 8.734, 14.016], [7.034, 8.131, 15.696], [3.039, 4.533, 18.895], [3.388, 5.38, 16.039], [5.386, 4.876, 12.762], [2.434, 8.939, 10.865], [10.147, 5.014, 15.417], [1.446, 8.758, 16.961], [0.134, 9.71, 18.968], [7.732, 3.297, 11.706], [6.564, 3.515, 14.628], [8.342, 6.226, 15.567]]}, "notes_on_the_results": {"known_limit": "Where our DFT code holds a lanthanide's 4f shell in the core, it uses pslibrary's PAW files with an added f projector. That projector was set by agreement with VASP, so a repeat in VASP isn't wholly independent. "}, "run_times": ["melt and quench of 2 cells with the learned potential PET-MAD, 64 runs (161 atoms): 2,252 to 5,806 s each on 4 vCPUs (AMD EPYC, Intel Xeon).", "r²SCAN relaxation in our DFT code, 127 runs (161 atoms): 147 to 1,047 s each on 16 vCPUs (AMD EPYC, Intel Xeon).", "HSE06 single point in our DFT code, 4 runs (161 atoms): 501 to 868 s each on 16 vCPUs (AMD EPYC, Intel Xeon)."]}